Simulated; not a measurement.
{"formula": "Y6BiAs4", "space_group": "Cmcm", "property": "electric field gradients and quadrupole couplings", "method": {"name": "r²SCAN+rVV10", "program": "dft", "known_error": "In our tests on 74 crystals, 83 quadrupole couplings of various elements lay typically 10% from the measured ones, and within 25% four times in five, though small ones can be far off."}, "notes": ["The gradients are for atoms at rest. Vzz is the tensor's principal value of largest size. A coupling is the size of eQVzz/h, for the isotope's tabulated quadrupole moment Q (Stone, IAEA, INDC(NDS)-0833, 2021, and for Bi arXiv:2503.19488). A site's number counts its element's sites in the structure's order. The gradients are calculated with harder PAW data than usual, which can change the gradients at elements other than Bi by about a tenth.", "Spin–orbit coupling is left out, which can move the gradients at and beside Bi. In our tests it moved some heavy elements' by next to nothing, and Bi's in Bi₂Se₃ by over half."], "caution": "Some of these results are doubtful; see the notes after them.", "structure": {"cell": {"a": 4.15, "b": 13.471, "c": 20.799}, "sites": [["Y", "4a", 0, 0, 0], ["Y", "4c", 0, 0.1626, 0.25], ["Y", "8f", 0, 0.2723, 0.5815], ["Y", "8f", 0, 0.4617, 0.1611], ["Bi", "4c", 0, 0.8367, 0.25], ["As", "8f", 0, 0.0936, 0.1239], ["As", "8f", 0, 0.3633, 0.0428]], "relaxed_in": "r²SCAN+rVV10", "starting_structure": "a calculated one from the Alexandria database"}, "values": {"sites": {"Y1": {"Vzz_1e21_V_per_m2": -1.69, "asymmetry": 0.22}, "Y2": {"Vzz_1e21_V_per_m2": -4.94, "asymmetry": 0.8}, "Y3": {"Vzz_1e21_V_per_m2": 6.63, "asymmetry": 0.02}, "Y4": {"Vzz_1e21_V_per_m2": -2.87, "asymmetry": 0.22}, "Bi": {"Vzz_1e21_V_per_m2": -26.3, "asymmetry": 0.76, "Vzz_axis": "along a", "isotope": "209Bi", "quadrupole_coupling_size_MHz": 269, "highest_NQR_line_MHz": 42.6}, "As1": {"Vzz_1e21_V_per_m2": -1.48, "asymmetry": 0.47, "isotope": "75As", "quadrupole_coupling_size_MHz": 11.2, "highest_NQR_line_MHz": 5.78}, "As2": {"Vzz_1e21_V_per_m2": -2.23, "asymmetry": 0.34, "isotope": "75As", "quadrupole_coupling_size_MHz": 16.8, "highest_NQR_line_MHz": 8.56}}}, "ground_state": {"method": "r²SCAN+rVV10", "program": "dft", "energy_above_hull_meV_per_atom": 0, "magnetic_order": "none"}, "notes_on_the_results": {"notes": ["By Löwdin's projections, Bi's p orbital along the axis of Vzz holds 1.35 electrons, and the two across it 1.32 each on average. These counts move charge from anions to cations, so they compare only between sites with like neighbours, and to about 0.03 electron. In our tests an imbalance of under 0.2 electron followed the gradient poorly.", "At Y1, Y2, Y3, Y4, As1 and As2, a coarser mesh of k-points may change the gradient by up to a quarter, or by 0.04 × 10²¹ V/m² where it is small.", "Where the asymmetry is near 1, Vzz's sign and axis say little."]}, "run_times": {"this_property": ["r²SCAN+rVV10 single point with electric field gradients, 2 runs (22 atoms, 800 eV cutoff): 2.1 min (160 k-points) and 3.3 min (405 k-points) on 16 vCPUs (Intel Xeon).", "r²SCAN+rVV10 single point (22 atoms, 160 k-points): 1.8 min on 16 vCPUs (Intel Xeon).", "Together these used 1.9 vCPU-hours."]}}